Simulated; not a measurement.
{"formula": "Fe(SeO4)F", "space_group": "P-1", "property": "refractive index and optical absorption", "method": {"name": "r²SCAN+U by independent particles, moved to HSE06's gap, without excitons, local fields, phonons or spin–orbit coupling", "program": "dft", "known_error": "We have no test on magnets, and in our tests on 54 other crystals with direct gaps over 1.2 eV, it missed the refractive index measured below the gap by 3% on average."}, "notes": ["In a magnet one shift for all transitions is crude, and those within an ion's own shell, which colour many such crystals, are missing.", "The onsets share the error of HSE06's gap. In our tests on 44 magnetic insulators of 3d metals, HSE06 missed the measured gap, mostly an edge of absorption, by 0.7 eV on average, and was usually too wide.", "The remaining notes are on the crystal's structure and ground state.", "In our tests on oxides, the gap in r²SCAN with a U missed measured ones by 0.5 eV on average, and was about as often too wide as too narrow.", "r²SCAN+U can choose the wrong magnetic order, or give one to a crystal that really has none."], "caution": "The crystal's structure or ground state is in some doubt; see the notes after the results.", "structure": {"cell": {"a": 5.385, "b": 5.336, "c": 7.593, "alpha": 66.85, "beta": 68.21, "gamma": 82.11}, "sites": [["Fe", "1a", 0, 0, 0], ["Fe", "1g", 0, 0.5, 0.5], ["Se", "2i", 0.3584, 0.0596, 0.2644], ["O", "2i", 0.2216, 0.1941, 0.439], ["O", "2i", 0.3268, 0.8444, 0.8442], ["O", "2i", 0.2182, 0.1719, 0.0882], ["O", "2i", 0.3353, 0.7257, 0.3789], ["F", "2i", 0.0423, 0.3386, 0.7651]], "relaxed_in": "r²SCAN+U (U = 2.5 eV on Fe)", "starting_structure": "a calculated one from the Open Quantum Materials Database"}, "values": {"refractive_index_at_long_wavelengths": 1.81, "electronic_permittivity": 3.28, "refractive_index_at_589_nm": 1.86, "refractive_index_at_589_nm_by_polarisation": {"at 42° from c": 1.82, "at 23° from b": 1.87, "at 35° from a": 1.88}, "birefringence_at_long_wavelengths": 0.05, "birefringence_at_589_nm": 0.065, "abbe_number": 23, "onset_of_direct_absorption_at_1_per_μm_eV": 4.09, "onset_above_band_gap_eV": 0.08, "onset_of_direct_absorption_at_10_per_μm_eV": 4.27, "direct_absorption_at_589_nm_per_μm": 0, "efficiency_of_an_ideal_solar_cell_0.5_μm_thick_by_direct_absorption_percent": 0.0}, "ground_state": {"method": "r²SCAN+U", "program": "dft", "energy_above_hull_meV_per_atom": 0, "magnetic_order": "antiferromagnetic"}, "notes_on_the_results": {"notes": ["Every transition is moved up by 1.15 eV, which makes the least direct gap 4.01 eV, as in HSE06. That is also its band gap.", "The transition across r²SCAN+U's least direct gap is weak: its Kane energy 2|p|²/m is 0.04 eV, as a mean over polarisations. The first transition at that point whose mean Kane energy is 1 eV or more lies 1.87 eV higher.", "Some polarisation reaches 1 per μm at 4.05 eV, and at 4.19 eV all of them do, a spread of 0.15 eV. The first polarisation lies at 48° from b and the last at 44° from c, 86° apart.", "Up to 11 eV, the mean ε₂, smoothed by 0.1 eV, has peaks of 2.1 at 4.7 eV, 2.9 at 6.0 eV, 2.2 at 7.9 eV and 3.7 at 10.5 eV.", "The remaining notes are on the crystal's structure and ground state.", "The crystal's relaxation moved far from the starting structure."]}, "run_times": {"this_property": ["HSE06 single point with band energies (28 atoms, 3×3×3 k-mesh, bands at 9 k-points, spin-polarised): 93 s on 16 vCPUs (AMD EPYC).", "r²SCAN+U single point with independent-particle optics (28 atoms, 120 k-points, 60-point k-mesh for the optics, 228 bands, k·p interpolation between the k-points, spin-polarised): 2.5 min on 16 vCPUs (AMD EPYC).", "r²SCAN+U single point with independent-particle optics (28 atoms, 120 k-points, 1 k-point for the optics, 64 empty bands, spin-polarised): 65 s on 16 vCPUs (AMD EPYC).", "Together these used 83 vCPU-minutes."]}}